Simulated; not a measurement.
{"formula": "Pd2AuBi2", "space_group": "Immm", "property": "Mössbauer parameters", "of": {"nucleus": "197Au"}, "method": {"name": "r²SCAN", "program": "dft", "known_error": "Those of linear gold(I) were 11 to 38% too small, and those of square-planar gold(III) up to 1.9 mm/s off, most of all where the measured one is near zero."}, "notes": ["Spin–orbit coupling is left out, which can move the gradients at and beside Au and Bi. In our tests it moved some heavy elements' by next to nothing, and Bi's in Bi₂Se₃ by over half.", "The line was fitted to shifts from −1.47 to +2.45 mm/s, so one outside that range may be further off."], "values": {"sites": {"Au": {"isomer_shift_mm_per_s": null, "quadrupole_splitting_mm_per_s": 1.6, "Vzz_1e21_V_per_m2": 15.0, "asymmetry": 0.09, "Vzz_axis": "along c"}}}, "structure": {"cell": {"a": 3.941, "b": 6.546, "c": 8.188}, "sites": [["Pd", "4g", 0, 0.2879, 0], ["Au", "2b", 0, 0.5, 0.5], ["Bi", "4i", 0, 0, 0.2929]], "relaxed_in": "r²SCAN", "starting_structure": "a calculated one from the Alexandria database"}, "ground_state": {"method": "r²SCAN", "program": "dft", "energy_above_hull_meV_per_atom": 84, "magnetic_order": "none"}, "notes_on_the_results": {"notes": ["The parameters are for atoms at rest. Velocities are for the γ ray of 77.3 keV. The splitting has the sign of eQVzz, for the ground level's tabulated quadrupole moment Q of +547 mb (Stone, IAEA, INDC(NDS)-0833, 2021).", "At Au the isomer shift comes out as +2.53 mm/s.", "By Löwdin's projections in the DFT code, Au's d orbitals hold 9.73 electrons, and dxy + dx²−y² − (dxz + dyz)/2 − dz² is −0.01, with z along the axis of Vzz. These counts move charge from anions to cations, so they compare only between sites with like neighbours, and to about 0.03 electron. A positive imbalance makes Vzz more positive, but uneven p orbitals, which aren't counted, often outweigh it.", "The isomer shift is against a source in Pt, from the density at the nucleus by a straight line that is fitted to the measured shifts of 12 sites. It misses those by nearly a fifth of their range, so the shift isn't given as a value."]}, "run_times": {"this_property": ["r²SCAN single point with electric field gradients (5 atoms, 4,608 k-points): 2.4 min on 4 vCPUs (Intel Xeon).", "r²SCAN single point with electric field gradients on a coarser k-mesh as a check (5 atoms, 1,728 k-points): 65 s on 4 vCPUs (Intel Xeon).", "r²SCAN single point (5 atoms, 864 k-points): 42 s on 4 vCPUs (Intel Xeon).", "Together these used 17 vCPU-minutes."]}}